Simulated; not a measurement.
{"formula": "GaAlCl4", "space_group": "Pnna", "property": "band gap under pressure", "method": {"name": "r²SCAN+rVV10, from cells of slightly less and more volume with the shape and atoms relaxed, at 0 K", "program": "dft", "known_error": "In our tests of r²SCAN on nine mostly stiff crystals without moments, the gap's dE/d ln V was on average 1.0 eV from the measured one and its dE/dP 7 meV per GPa, though a soft crystal's error per GPa can be many times that."}, "notes": ["The remaining notes are on the crystal's structure and ground state.", "The gap of a halide in r²SCAN+rVV10 is typically 25 to 35% too narrow, by our tests."], "caution": "Some of these results are doubtful; see the notes after them.", "values": {"gap_slope_with_pressure_meV_per_GPa": -132, "gap_slope_with_log_volume_eV": 2.08, "least_direct_gap_slope_with_log_volume_eV": null, "hydrostatic_bulk_modulus_GPa": 15.8}, "structure": {"cell": {"a": 7.114, "b": 9.401, "c": 9.388}, "sites": [["Ga", "4d", 0.1673, 0.25, 0.25], ["Al", "4c", 0.25, 0, 0.6826], ["Cl", "8e", 0.0093, 0.0443, 0.8138], ["Cl", "8e", 0.1685, 0.6786, 0.9466]], "relaxed_in": "r²SCAN+rVV10", "starting_structure": "a calculated one from the Materials Project"}, "ground_state": {"method": "r²SCAN+rVV10", "program": "dft", "energy_above_hull_meV_per_atom": 30, "band_gap_eV": 4.64, "magnetic_order": "none"}, "notes_on_the_results": {"notes": ["With 2% less and more volume (steps of 0.02 in ln V), and the shape and atoms relaxed, the pressure changes by +0.34 and −0.29 GPa, which is a bulk modulus of 15.8 GPa. Each 1% of volume changes a by 0.22%, b by 0.41% and c by 0.38%.", "The r²SCAN+rVV10 gap changes by −44 meV when squeezed and by +39 meV when stretched, so dE/d ln V is 2.08 eV and dE/dP is −131.7 meV per GPa.", "The least direct gap changes by −76 meV when squeezed and by +26 meV when stretched. Those make no single slope. The squeezed side alone gives a dE/d ln V of 3.81 eV and the stretched side 1.31, and neither counts as a result.", "The remaining notes are on the crystal's structure and ground state.", "The crystal's relaxation began in space group P2_1/c with 24 atoms in the primitive cell, and ended within 0.03 Å of the higher symmetry of space group Pnna."]}, "run_times": {"this_property": ["r²SCAN+rVV10 relaxation in a fixed cell, 7 runs (24 atoms, 72 k-points): from 16 s (1 step) to 38 s (6 steps) on 16 vCPUs (AMD EPYC), summing to 3.5 min.", "r²SCAN+rVV10 single point with band energies, 3 runs (24 atoms, 16 k-points): from 14 s (bands at 48 k-points) to 19 s (bands at 60 k-points) on 16 vCPUs (AMD EPYC), summing to 51 s.", "Together these used 69 vCPU-minutes."]}}